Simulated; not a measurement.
{"formula": "LaCe2Pd4Ge2Si2", "space_group": "Immm", "property": "relaxed structure and formation energy", "method": {"name": "r²SCAN", "program": "dft", "known_error": "On alloys and other crystals with few anions or none in our tests, it missed measured formation enthalpies by 0.05 eV per atom and volumes by 1.5% on average. Its competing phases and elements may have used any of our builds. Put on one zero, their energies agreed within 0.13 meV per atom in nine of ten, but about one magnetic run in fifty ended in another state."}, "notes": ["A learned potential took the relaxation's first steps, and DFT finished it. No distortion of lower symmetry was looked for, except any that an order of spins or orbitals brings, so the crystal may be unstable against one.", "The hull is built from a list of measured and predicted phases of these elements, in the same method. Most of those were relaxed by a learned potential and then loosely by DFT, which in a few left the potential's cell as it was.", "In our tests the cohesive energies of 22 transition metals missed by 0.4 eV per atom on average, and a compound carries its elements' errors in proportion.", "The states at the Fermi level are averaged over about 0.1 eV.", "A label such as Pd1 counts that element's sites, in the structure's order.", "Our list of phases has no other structure of this formula, so none was compared.", "r²SCAN leaves the 4f electron of trivalent Ce at the Fermi level, which can make an insulator a metal. A partly filled 4f shell has several states in r²SCAN, and a calculation can end in one that is up to 0.1 eV per atom above the lowest.", "r²SCAN can give a metal moments that are too large, or that the real one lacks, and can choose the wrong order.", "The moment on Ce is the spin alone, without the orbital moment, which opposes the spin and is usually larger."], "caution": "Some of these results are doubtful; see the notes after them.", "values": {"formation_energy_eV_per_atom": -0.971, "energy_above_hull_meV_per_atom": 4, "cohesive_energy_eV_per_atom": 5.1, "band_gap_eV": 0.0, "states_at_fermi_level_per_eV_per_atom": 0.68, "unenhanced_sommerfeld_coefficient_mJ_per_K2_per_mol_of_atoms": 1.61, "density_g_per_cm3": 7.71, "volume_Å3_per_atom": 20.48, "magnetic_order": "antiferromagnetic", "kind_of_order_is_decided_in_this_method": false, "net_moment_μB_per_formula_unit": 0.0, "dimensions_of_bonding": 3, "is_polar": false, "nearest_neighbours_Å": {"Pd–Si": 2.4, "Pd–Ge": 2.51, "Ce–Ge": 3.19, "La–Ge": 3.27}, "neighbours": {"La": "8 Ge at 3.27 Å and 4 Pd at 3.30 Å", "Ce": "2 Ge at 3.19 Å, 8 Pd (4 at 3.22, 2 at 3.30 and 2 at 3.31 Å) and 4 Si at 3.27 Å [1 more Si at 3.77 Å]", "Pd1": "4 Si (2 at 2.43 and 2 at 2.51 Å), 4 Pd at 3.02 Å and 4 Ce (2 at 3.30 and 2 at 3.31 Å)", "Pd2": "1 Si at 2.40 Å, 2 Ge at 2.51 Å, 4 Ce at 3.22 Å and 2 La at 3.30 Å", "Ge": "2 Pd at 2.51 Å, 1 Ge at 2.54 Å, 2 Ce at 3.19 Å and 4 La at 3.27 Å", "Si": "5 Pd (1 at 2.40, 2 at 2.43 and 2 at 2.51 Å) and 4 Ce at 3.27 Å [1 more Ce at 3.77 Å]"}, "shortest_distances_of_other_pairs_Å": {"Si–Si": 3.92}, "lowest_mixture_of_other_formulas": [{"formula": "CePd2Si2", "space_group": "I4/mmm", "share_of_atoms": 0.455, "formation_energy_eV_per_atom": -0.941, "structure_is_from": "the Materials Project"}, {"formula": "CePdGe", "space_group": "Pnma", "share_of_atoms": 0.273, "formation_energy_eV_per_atom": -0.987, "structure_is_from": "the Materials Project"}, {"formula": "LaPdGe", "space_group": "Pnma", "share_of_atoms": 0.273, "formation_energy_eV_per_atom": -1.019, "structure_is_by_analogy": true}], "energy_above_that_mixture_meV_per_atom": 4}, "structure": {"cell": {"a": 4.202, "b": 4.328, "c": 24.771}, "sites": [["La", "2a", 0, 0, 0], ["Ce", "4j", 0.5, 0, 0.3519], ["Pd", "4i", 0, 0, 0.2491], ["Pd", "4j", 0.5, 0, 0.1028], ["Ge", "4i", 0, 0, 0.4488], ["Si", "4j", 0.5, 0, 0.1996]], "relaxed_in": "r²SCAN", "before_relaxation": {"source": "a calculated one from the Open Quantum Materials Database", "space_group": "Immm", "cell": {"a": 4.213, "b": 4.386, "c": 24.972}, "sites": [["La", "2a", 0, 0, 0], ["Ce", "4j", 0.5, 0, 0.3511], ["Pd", "4i", 0, 0, 0.249], ["Pd", "4j", 0.5, 0, 0.1009], ["Ge", "4i", 0, 0, 0.4495], ["Si", "4j", 0.5, 0, 0.1986]]}}, "notes_on_the_results": {"notes": ["The formation energy is relative to double hcp La, fcc Ce, fcc Pd (ferromagnetic in r²SCAN, unlike the real metal; the moments lower that metal by about 10 meV per Pd atom), diamond Ge and diamond Si.", "The magnetic order is undecided, since the lowest states are too close to rank with confidence."]}, "run_times": {"relaxation_and_ground_state": ["The learned potential PET-MAD, first guess at the structure, which DFT may not use (11 atoms): 10 s on 4 vCPUs (AMD EPYC).", "r²SCAN single point, 5 runs (11 atoms): from 9 s (144 k-points, light settings) to 23 s (144 k-points, spin-polarised, light settings) on 4 vCPUs (AMD EPYC), summing to 79 s.", "r²SCAN single point, 11 runs (spin-polarised): from 11 s (22 atoms, 72 k-points, light settings) to 2.6 min (22 atoms, 200 k-points) on 16 vCPUs, summing to 6.4 min.", "r²SCAN relaxation (11 atoms, 200 k-points, spin-polarised, 5 steps): 28 s on 16 vCPUs (Intel Xeon).", "r²SCAN single point with band energies (22 atoms, 200 k-points, bands at 129 k-points, spin-polarised): 51 s on 16 vCPUs (AMD EPYC).", "Together these used 2.2 vCPU-hours."]}}